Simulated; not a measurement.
{"formula": "Fe2NiIr", "space_group": "Cmmm", "property": "relaxed structure and formation energy", "method": {"name": "r²SCAN", "program": "dft", "known_error": "On magnetic metals in our tests, it missed measured formation enthalpies by 0.08 eV per atom and volumes by 2% on average. Its competing phases and elements may have used any of our builds. Put on one zero, their energies agreed within 0.13 meV per atom in nine of ten, but about one magnetic run in fifty ended in another state."}, "notes": ["A learned potential took the relaxation's first steps, and DFT finished it. No distortion of lower symmetry was looked for, except any that an order of spins or orbitals brings, so the crystal may be unstable against one.", "The values with spin–orbit coupling rest on a further run, with no atom moved and the spins started along c. All the others leave it out.", "The hull is built from a list of measured and predicted phases of these elements, in the same method. Most of those were relaxed by a learned potential and then loosely by DFT, which in a few left the potential's cell as it was.", "In our tests the cohesive energies of 22 transition metals missed by 0.4 eV per atom on average, and a compound carries its elements' errors in proportion.", "The states at the Fermi level are averaged over about 0.1 eV.", "The formation energy is relative to ferromagnetic bcc Fe, ferromagnetic fcc Ni and fcc Ir.", "Our list of phases has no other structure of this formula, so none was compared.", "r²SCAN puts the magnetic metals Cr, Fe and Co too low in energy beside many of their compounds, so one that has been made can seem unstable, most of all where that element is among its competing phases. In our tests, the formation energies of CoSb, Co₂P, Zr₂Co, HfCo₂, FeGe, FeSi and Cr₃Si lay about 0.1 to 0.2 eV per atom above measured ones, but those of Pt's alloys with Cr or Fe (CrPt₃, FePt, FePt₃ and Fe₃Pt) lay about as far below.", "r²SCAN can give a metal moments that are too large, or that the real one lacks, and can choose the wrong order."], "values": {"formation_energy_eV_per_atom": -0.097, "energy_above_hull_meV_per_atom": 68, "cohesive_energy_eV_per_atom": 5.37, "band_gap_eV": 0.0, "states_at_fermi_level_per_eV_per_atom": 0.63, "unenhanced_sommerfeld_coefficient_mJ_per_K2_per_mol_of_atoms": 1.48, "density_g_per_cm3": 12.1, "volume_Å3_per_atom": 12.44, "magnetic_order": "antiferromagnetic", "kind_of_order_is_decided_in_this_method": true, "net_moment_μB_per_formula_unit": 0.0, "formation_energy_with_spin_orbit_eV_per_atom": -0.096, "band_gap_with_spin_orbit_eV": 0.0, "states_at_fermi_level_with_spin_orbit_per_eV_per_atom": 0.62, "dimensions_of_bonding": 3, "is_polar": false, "nearest_neighbours_Å": {"Fe–Ir": 2.56, "Fe–Ni": 2.56}, "neighbours": {"Fe": "4 Ni at 2.56 Å, 4 Ir at 2.56 Å and 4 Fe (2 at 2.66 and 2 at 2.75 Å) [cuboctahedron]", "Ni": "8 Fe at 2.56 Å, 2 Ir at 2.66 Å and 2 Ni at 2.75 Å [cuboctahedron]", "Ir": "8 Fe at 2.56 Å, 2 Ni at 2.66 Å and 2 Ir at 2.75 Å [cuboctahedron]"}, "lowest_mixture_of_other_formulas": [{"formula": "FeIr", "space_group": "Pm-3m", "share_of_atoms": 0.333, "formation_energy_eV_per_atom": -0.2, "structure_is_by_analogy": true}, {"formula": "Fe3Ir", "space_group": "P4/mmm", "share_of_atoms": 0.333, "formation_energy_eV_per_atom": -0.164, "structure_is_by_analogy": true}, {"formula": "FeNi3", "space_group": "Pm-3m", "share_of_atoms": 0.333, "formation_energy_eV_per_atom": -0.13, "structure_is_from": "the Materials Project"}], "energy_above_that_mixture_meV_per_atom": 68}, "structure": {"cell": {"a": 5.323, "b": 6.797, "c": 2.75}, "sites": [["Fe", "4e", 0.25, 0.25, 0], ["Ni", "2c", 0.5, 0, 0.5], ["Ir", "2d", 0, 0, 0.5]], "relaxed_in": "r²SCAN", "before_relaxation": {"source": "a calculated one from the Alexandria database", "space_group": "Cmmm", "cell": {"a": 5.227, "b": 7.223, "c": 2.636}, "sites": [["Fe", "4e", 0.25, 0.25, 0], ["Ni", "2c", 0.5, 0, 0.5], ["Ir", "2d", 0, 0, 0.5]]}}, "run_times": {"relaxation_and_ground_state": ["The learned potential PET-OMat, first guess at the structure, which DFT may not use (4 atoms): 9 s on 4 vCPUs (AMD EPYC).", "r²SCAN single point, 12 runs: from 5 s (4 atoms, 225 k-points, spin-polarised) to 19 s (8 atoms, 432 k-points, spin-polarised, light settings) on 4 vCPUs (AMD EPYC), summing to 2.8 min.", "r²SCAN single point, 3 runs (spin-polarised): from 13 s (16 atoms, 210 k-points, light settings) to 23 s (8 atoms, 2,028 k-points) on 16 vCPUs (AMD EPYC), summing to 50 s.", "r²SCAN relaxation (4 atoms, 686 k-points, spin-polarised, 8 steps): 20 s on 4 vCPUs (AMD EPYC).", "r²SCAN relaxation, 3 runs (spin-polarised): from 12 s (8 atoms, 392 k-points, 5 steps) to 29 s (4 atoms, 4,056 k-points, 7 steps) on 16 vCPUs (AMD EPYC), summing to 56 s.", "r²SCAN single point with band energies (8 atoms, 2,028 k-points, bands at 365 k-points, spin-polarised): 29 s on 16 vCPUs (AMD EPYC).", "r²SCAN single point with density of states (8 atoms, 216 k-points, 1,728-point k-mesh for the density of states, spin-polarised): 14 s on 16 vCPUs (AMD EPYC).", "r²SCAN+SOC single point with density of states (8 atoms, 216 k-points, 1,728-point k-mesh for the density of states): 37 s on 16 vCPUs (AMD EPYC).", "Together these used 63 vCPU-minutes."]}}